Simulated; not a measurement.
{"formula": "Ca3NS", "space_group": "C2/c", "property": "relaxed structure and formation energy", "method": {"name": "r²SCAN", "program": "dft", "known_error": "On compounds other than oxides and halides in our tests, it missed measured formation enthalpies by 0.06 eV per atom and volumes by 1.6% on average. Its competing phases and elements may have used any of our builds. Put on one zero, their energies agreed within 0.13 meV per atom in nine of ten, but about one magnetic run in fifty ended in another state."}, "notes": ["A learned potential took the relaxation's first steps, and DFT finished it. No distortion of lower symmetry was looked for, except any that an order of spins or orbitals brings, so the crystal may be unstable against one.", "A label such as Ca1 counts that element's sites, in the structure's order.", "The formation energy is relative to fcc Ca, N₂ molecules and orthorhombic S₈.", "Our list of phases has no other structure of this formula, so none was compared.", "Its gap is called direct or indirect in the zone of the magnetic cell, which is twice as large as the crystal's primitive cell and folds its bands.", "r²SCAN can choose the wrong magnetic order, or give one to a crystal that really has none."], "values": {"formation_energy_eV_per_atom": -1.443, "energy_above_hull_meV_per_atom": 79, "cohesive_energy_eV_per_atom": 4.24, "band_gap_eV": 0.61, "gap_is_direct": false, "least_direct_gap_eV": 0.72, "density_g_per_cm3": 2.37, "volume_Å3_per_atom": 23.32, "magnetic_order": "antiferromagnetic", "kind_of_order_is_decided_in_this_method": true, "net_moment_μB_per_formula_unit": 0.0, "dimensions_of_bonding": 3, "is_polar": false, "nearest_neighbours_Å": {"Ca–N": 2.4, "Ca–S": 2.71}, "neighbours": {"Ca1": "2 N at 2.53 and 2.57 Å and 3 S (1 at 2.75, 1 at 2.89 and 1 at 2.93 Å) [CaN₂S₃ square pyramid]", "Ca2": "2 N at 2.46 and 2.47 Å and 2 S at 2.71 and 2.77 Å [CaN₂S₂, with angles of 87, 95, 99 and 165°]", "Ca3": "2 N at 2.40 and 2.42 Å (102° apart) and 1 S at 2.81 Å [CaN₂S, flat, with angles of 94, 102 and 163°]", "N": "6 Ca at 2.40 to 2.57 Å", "S1": "6 Ca (2 at 2.71, 2 at 2.81 and 2 at 2.93 Å)", "S2": "6 Ca (2 at 2.75, 2 at 2.77 and 2 at 2.89 Å)"}, "shortest_distances_of_other_pairs_Å": {"Ca–Ca": 3.2}, "lowest_mixture_of_other_formulas": [{"formula": "Ca2N", "space_group": "R-3m", "share_of_atoms": 0.6, "formation_energy_eV_per_atom": -0.897, "structure_is_from": "the Materials Project"}, {"formula": "CaS", "space_group": "Fm-3m", "share_of_atoms": 0.4, "formation_energy_eV_per_atom": -2.461, "structure_is_from": "the Materials Project"}], "energy_above_that_mixture_meV_per_atom": 79}, "structure": {"cell": {"a": 12.832, "b": 11.169, "c": 6.576, "beta": 98.31}, "sites": [["Ca", "8f", 0.136, 0.0714, 0.137], ["Ca", "8f", 0.1422, 0.2465, 0.5954], ["Ca", "8f", 0.1477, 0.4382, 0.1748], ["N", "8f", 0.2496, 0.4182, 0.5094], ["S", "4e", 0, 0.2634, 0.25], ["S", "4e", 0, 0.9023, 0.25]], "relaxed_in": "r²SCAN", "before_relaxation": {"source": "a calculated one from the Alexandria database", "space_group": "C2/c", "cell": {"a": 12.92, "b": 11.211, "c": 6.604, "beta": 98.15}, "sites": [["Ca", "8f", 0.1356, 0.0722, 0.1358], ["Ca", "8f", 0.1421, 0.2462, 0.5948], ["Ca", "8f", 0.1493, 0.4378, 0.1758], ["N", "8f", 0.2497, 0.4179, 0.5109], ["S", "4e", 0, 0.2649, 0.25], ["S", "4e", 0, 0.9023, 0.25]]}}, "notes_on_the_results": {"notes": ["The hull is built from a list of measured and predicted phases of these elements, in the same method. Most of those were relaxed by a learned potential and then loosely by DFT, which in a few left the potential's cell as it was. Unlike the crystal, the competing phases and elements weren't searched for opposed orders of spins that no one atom holds, which could lower some of them.", "Through its 2 N and 3 S, Ca1 shares edges with 8 Ca, and corners with 9 Ca (Ca–N/S–Ca 91 to 174°). Through its 2 N and 2 S, Ca2 shares edges with 5 Ca, and corners with 10 Ca (Ca–N/S–Ca 92 to 172°). Through its 2 N and 1 S, Ca3 shares edges with 2 Ca, and corners with 11 Ca (Ca–N/S–Ca 91 to 174°).", "Each spin is spread over several atoms or lies between them. The spin density's absolute value adds up to 0.75 μB per formula unit, and the moments within atomic spheres, without their signs, to 0.08. The state that counts as parallel spins has a net moment of 0.50 μB per formula unit, though part of that state's own spin density is opposed, so that its absolute value adds up to 0.79."]}, "run_times": {"relaxation_and_ground_state": ["The learned potential PET-MAD, first guess at the structure, which DFT may not use (20 atoms): 11 s on 4 vCPUs (Intel Xeon).", "r²SCAN single point (20 atoms, 24 k-points, spin-polarised): 28 s on 4 vCPUs (AMD EPYC).", "r²SCAN single point, 12 runs: from 8 s to 37 s (both of those: 20 atoms, 75 k-points, spin-polarised, light settings) on 16 vCPUs, summing to 4.5 min.", "r²SCAN relaxation, 2 runs (20 atoms, 90 k-points): 17 s (8 steps) and 24 s (spin-polarised, 5 steps) on 16 vCPUs (AMD EPYC).", "r²SCAN single point, 20 runs (spin-polarised): from 15 s (20 atoms, 12 k-points, light settings) to 8.9 min (20 atoms, 90 k-points) on 4 vCPUs (Intel Xeon), summing to 32 min.", "r²SCAN single point, 3 runs (40 atoms, 48 k-points, spin-polarised): 3.1 to 5.8 min each on 16 vCPUs (Intel Xeon), summing to 15 min.", "r²SCAN single point with band energies, 2 runs (40 atoms, 48 k-points, spin-polarised): 3.5 min (bands at 45 k-points) and 12 min (bands at 106 k-points) on 16 vCPUs (Intel Xeon).", "Together these used 12 vCPU-hours."]}}